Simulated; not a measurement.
{"formula": "La4SbTe2S", "space_group": "P2/m", "property": "electric field gradients and quadrupole couplings", "method": {"name": "r²SCAN+rVV10", "program": "dft", "known_error": "In our tests on 74 crystals, 83 quadrupole couplings of various elements lay typically 10% from the measured ones, and within 25% four times in five, though small ones can be far off."}, "notes": ["The gradients are for atoms at rest. Vzz is the tensor's principal value of largest size. A coupling is the size of eQVzz/h, for the isotope's tabulated quadrupole moment Q (Stone, IAEA, INDC(NDS)-0833, 2021). A site's number counts its element's sites in the structure's order.", "Spin–orbit coupling is left out, which can move the gradients at and beside Sb and Te. In our tests it moved some heavy elements' by next to nothing, and Bi's in Bi₂Se₃ by over half."], "caution": "Some of these results are doubtful; see the notes after them.", "structure": {"cell": {"a": 7.737, "b": 4.446, "c": 7.848, "beta": 108.97}, "sites": [["La", "2m", 0.2741, 0, 0.7785], ["La", "2n", 0.2597, 0.5, 0.2318], ["Sb", "1a", 0, 0, 0], ["Te", "1f", 0, 0.5, 0.5], ["Te", "1g", 0.5, 0, 0.5], ["S", "1e", 0.5, 0.5, 0]], "relaxed_in": "r²SCAN+rVV10", "starting_structure": "a calculated one from the Alexandria database"}, "values": {"sites": {"La1": {"Vzz_1e21_V_per_m2": -5.01, "asymmetry": 0.14, "isotope": "139La", "quadrupole_coupling_size_MHz": 25.0, "highest_NQR_line_MHz": 5.34}, "La2": {"Vzz_1e21_V_per_m2": 4.8, "asymmetry": 0.27, "isotope": "139La", "quadrupole_coupling_size_MHz": 23.9, "highest_NQR_line_MHz": 5.08}, "Sb": {"Vzz_1e21_V_per_m2": 0.88, "asymmetry": 0.66, "Vzz_axis": "at 48° to its shortest bond (to La)", "isotope": "121Sb", "quadrupole_coupling_size_MHz": 11.6, "highest_NQR_line_MHz": 3.25}, "Te1": {"Vzz_1e21_V_per_m2": 2.96, "asymmetry": 0.09}, "Te2": {"Vzz_1e21_V_per_m2": -2.33, "asymmetry": 0.44}, "S": {"Vzz_1e21_V_per_m2": -0.6, "asymmetry": 0.15, "isotope": "33S", "quadrupole_coupling_size_MHz": 1.01, "highest_NQR_line_MHz": 0.507}}}, "ground_state": {"method": "r²SCAN+rVV10", "program": "dft", "energy_above_hull_meV_per_atom": 38, "magnetic_order": "none"}, "notes_on_the_results": {"notes": ["At Sb, a coarser mesh of k-points changes the gradient by 10%.", "By Löwdin's projections, Sb's p orbital along the axis of Vzz holds 1.29 electrons, and the two across it 1.27 each on average. These counts move charge from anions to cations, so they compare only between sites with like neighbours, and to about 0.03 electron. In our tests an imbalance of under 0.2 electron followed the gradient poorly.", "At La1, La2, Te1, Te2 and S, a coarser mesh of k-points may change the gradient by up to a quarter, or by 0.04 × 10²¹ V/m² where it is small."]}, "run_times": {"this_property": ["r²SCAN+rVV10 single point with electric field gradients, 2 runs (8 atoms): 20 s (686 k-points) and 39 s (1,458 k-points) on 16 vCPUs (AMD EPYC).", "r²SCAN+rVV10 single point (8 atoms, 336 k-points): 24 s on 16 vCPUs (AMD EPYC).", "Together these used 22 vCPU-minutes."]}}